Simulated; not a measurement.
{"material": "amorphous SiO₂/largely crystalline HfO₂ with an oxide layer of Ac, at 3.6×10¹⁴ cations/cm²", "family": "thinner and thicker dipole layers between amorphous silica and largely crystalline hafnia", "design": {"dopant": "Ac", "codopant": null, "share": 50, "cations": 4}, "added_cations_1e14_per_cm2": {"Ac": 3.63}, "method": "Learned potentials made this structure. NEP89 quenched the two films, and PET-MAD relaxed them, and then, with every mass set to 25 u, melted the middle of the stack at 5000 K, held it at 3200 K for 4.5 ps, cooled it to 1400 K in 9 ps and then to 100 K, and relaxed it. r²SCAN at 500 eV (PAW, Γ point, dipole correction) then relaxed it for up to 12 steps, towards 0.12 eV/Å. Atoms tagged 0 stayed where the potentials put them, and those tagged 2 moved as one body. The undoped stacks' and crystalline oxides' values were calculated beforehand in the DFT code, with the same PAW files. A threshold shift is the vacuum step of a blank, which is the same stack with a layer of HfO₂, less this stack's. The blank's layer has as many cations as this one. What HSE06 adds to the blank is taken from a blank with eight. No cell was tested for whether bonds still join the silica to the hafnia.", "check_against_measurements": "At this dose the method failed its check. With La, Al and Y, mean shifts from the blank were 0.165 V off, where predicting no shift gives 0.166, though the three came out in the measured order. From the stack with no layer, which wasn't the check's zero, they were 0.05 V off. The measured values were interpolated or scaled from other doses, and the other elements and quantities are unchecked at this one. No measured shift was compared for Ac.", "limits": "There is no silicon channel, gate metal or fixed charge, and the layer was put at the interface by hand. The potentials have no explicit long-range electrostatics. PET-MAD's energies favour large dipoles more than r²SCAN's do, so it probably exaggerates differences between layers. The slab's free faces can set its gap. The melt's height is fixed by an assumed volume for each oxide, which the added thickness mostly repeats.", "note": "This is one small glass. Its step scatters from glass to glass by 0.6 to 1.2 V, depending on the layer, so only the mean of many is a prediction. A state's shares are as the DFT code divides it among the atoms, and another division would give other shares.", "zero_of_the_shifts": "The blank only adds HfO₂ to HfO₂, which should shift nothing, yet its vacuum step lies 0.21 ± 0.05 V from that of the stack with no layer, for an unknown cause. So the zero of these shifts is unsure by about that much, and those from the blank were mostly more negative than the measured ones.", "threshold_shift_of_all_cells_V": {"mean": -0.321, "standard_error": 0.074, "cells": 128, "mean_from_the_stack_with_no_layer": -0.108}, "r2SCAN": {"vacuum_step_hafnia_less_silica_eV": -1.387, "slab_gap_eV": 3.988, "highest_filled_state_shares": {"O": 0.95, "Si": 0.0, "Hf": 0.03, "Ac": 0.02}, "lowest_empty_state_shares": {"O": 0.39, "Si": 0.0, "Hf": 0.61, "Ac": 0.0}, "threshold_shift_V": -0.145, "largest_force_left_eV_per_angstrom": 0.102, "dopants": {"Ac": {"effective_coordination_number": 5.67, "oxygen_bond_angstrom": 2.549, "share_of_its_oxygens_on_Si": 0.56, "share_of_its_oxygens_on_Hf": 0.44}}, "Si_O_Si_bridges": 42, "oxygens_on_one_Si": 11, "O_O_bonds": 0}, "structure_from_the_learned_potentials": {"cell_angstrom": [10.5, 10.5, 28.0], "elements": "O O O O O O Si O Si Si Si O O O O O Si Si Si O O O O O O Si Si Si O O O Si O O O O Si O O O O Si O O O O Si Si O O Si Si O O Si O O O O O Si Si Si Si O O O Si O O O Si O O Hf O O Hf Hf Hf O O O Hf O O O O Hf O O O Hf O O Hf O O O O Hf O Hf O O Hf O O O O O O Hf Hf Hf O Hf Hf O O O Hf Hf O Hf O O O Hf O Hf O O O O O O O O Hf Hf O O Hf O Ac Ac O Ac O Ac O O O", "tags": "0100011001001011101011011001110111101000011011110111000011000001101010102222111211211221221221212221112212222111221111111222111212112121212222111111111111", "positions_angstrom": [[2.609, 7.785, 8.091], [8.77, 3.678, 9.105], [5.663, 5.964, 8.308], [4.306, 8.141, 6.142], [8.296, 1.01, 5.979], [5.813, 10.346, 12.385], [9.994, 10.078, 12.275], [8.242, 5.737, 7.303], [5.286, 4.387, 8.241], [1.284, 7.607, 11.904], [10.488, 8.053, 6.256], [6.395, 3.799, 7.232], [0.68, 3.5, 12.396], [2.153, 3.563, 5.522], [5.07, 3.856, 9.77], [1.439, 9.998, 8.917], [1.086, 4.704, 11.449], [8.825, 5.439, 5.816], [1.312, 8.367, 8.828], [3.838, 4.085, 7.579], [4.72, 0.733, 10.151], [4.342, 3.635, 12.412], [0.274, 1.742, 5.812], [8.693, 4.724, 17.283], [7.726, 1.66, 11.777], [6.728, 1.001, 6.309], [0.624, 3.317, 6.057], [4.322, 7.36, 11.925], [7.925, 6.322, 9.596], [10.106, 10.408, 10.665], [6.477, 1.127, 7.937], [5.812, 0.193, 9.074], [0.748, 6.097, 12.186], [7.024, 10.177, 10.056], [3.111, 10.48, 12.078], [6.797, 8.0, 7.326], [10.395, 3.451, 9.018], [1.538, 8.068, 5.738], [9.853, 0.628, 8.007], [2.889, 5.972, 6.067], [6.051, 10.086, 5.885], [1.631, 3.786, 15.888], [0.553, 2.118, 9.671], [4.785, 4.361, 5.162], [4.598, 8.61, 10.922], [2.516, 4.437, 10.727], [4.479, 10.174, 11.382], [0.252, 0.528, 9.342], [9.567, 6.902, 5.518], [0.056, 4.785, 10.075], [7.281, 0.149, 11.629], [8.653, 4.968, 10.163], [9.976, 4.324, 5.487], [4.895, 9.647, 8.207], [7.15, 6.618, 8.12], [6.222, 2.207, 5.325], [4.531, 5.988, 11.111], [2.79, 7.56, 12.462], [7.487, 4.775, 5.053], [0.604, 3.731, 7.611], [3.409, 4.463, 6.045], [5.507, 8.925, 6.888], [6.265, 3.812, 5.612], [4.155, 4.413, 11.026], [0.362, 8.728, 12.597], [0.049, 7.833, 7.908], [10.468, 0.83, 13.161], [2.859, 7.511, 6.507], [1.208, 7.762, 10.299], [9.984, 9.557, 5.907], [8.386, 9.698, 12.4], [9.77, 0.587, 6.4], [8.83, 3.621, 20.933], [1.838, 8.872, 20.94], [7.081, 10.285, 21.418], [3.581, 1.226, 22.947], [3.483, 2.251, 18.655], [3.612, 0.96, 16.832], [1.864, 3.306, 18.94], [5.332, 2.373, 22.521], [3.633, 0.692, 14.943], [9.068, 2.149, 16.954], [3.586, 8.917, 22.898], [0.018, 0.796, 17.501], [8.36, 4.664, 11.666], [1.834, 6.15, 21.13], [7.084, 6.476, 22.942], [9.152, 7.17, 17.776], [7.082, 5.035, 21.416], [1.833, 3.622, 20.935], [3.531, 4.758, 19.315], [5.336, 3.619, 20.934], [3.582, 10.285, 21.421], [3.756, 6.613, 15.778], [8.832, 8.87, 20.936], [7.197, 6.114, 17.466], [0.084, 6.476, 22.944], [5.331, 0.898, 21.132], [7.083, 1.227, 22.942], [1.485, 7.157, 17.846], [0.014, 5.754, 17.395], [2.032, 4.608, 17.304], [8.832, 2.373, 22.518], [3.584, 3.668, 22.892], [3.564, 10.152, 19.349], [1.835, 7.621, 22.522], [1.833, 0.9, 21.132], [0.082, 1.228, 22.945], [3.585, 6.474, 22.943], [5.312, 5.074, 17.396], [7.114, 3.446, 14.926], [3.841, 7.748, 18.7], [0.083, 10.286, 21.42], [3.583, 5.035, 21.416], [8.652, 8.91, 18.737], [1.481, 2.268, 16.56], [5.278, 3.481, 18.699], [3.455, 6.166, 17.596], [7.087, 4.785, 19.292], [7.099, 10.135, 19.319], [7.07, 0.443, 15.174], [5.334, 7.622, 22.518], [1.833, 2.372, 22.52], [0.082, 8.918, 22.896], [5.344, 9.168, 18.851], [7.006, 2.377, 18.471], [6.793, 7.77, 18.508], [8.833, 0.897, 21.13], [2.01, 8.916, 18.798], [5.331, 8.87, 20.933], [7.086, 2.001, 16.262], [0.126, 2.157, 19.012], [5.334, 6.147, 21.128], [0.104, 4.775, 19.159], [7.08, 8.918, 22.892], [1.851, 10.272, 17.293], [7.083, 3.669, 22.894], [4.958, 9.964, 17.051], [0.08, 3.669, 22.891], [0.083, 5.037, 21.417], [8.834, 7.622, 22.521], [8.834, 6.149, 21.13], [0.105, 9.82, 19.225], [8.742, 3.347, 18.759], [0.285, 4.639, 15.622], [2.485, 1.873, 13.199], [8.895, 2.946, 13.269], [9.081, 9.98, 17.179], [5.121, 5.062, 14.562], [6.71, 6.815, 15.718], [5.74, 9.071, 14.833], [5.258, 7.283, 13.224], [2.817, 3.782, 14.842], [5.115, 2.413, 16.796]]}, "structure_after_r2SCAN": {"cell_angstrom": [10.5, 10.5, 28.0], "elements": "O O O O O O Si O Si Si Si O O O O O Si Si Si O O O O O O Si Si Si O O O Si O O O O Si O O O O Si O O O O Si Si O O Si Si O O Si O O O O O Si Si Si Si O O O Si O O O Si O O Hf O O Hf Hf Hf O O O Hf O O O O Hf O O O Hf O O Hf O O O O Hf O Hf O O Hf O O O O O O Hf Hf Hf O Hf Hf O O O Hf Hf O Hf O O O Hf O Hf O O O O O O O O Hf Hf O O Hf O Ac Ac O Ac O Ac O O O", "tags": "0100011001001011101011011001110111101000011011110111000011000001101010102222111211211221221221212221112212222111221111111222111212112121212222111111111111", "positions_angstrom": [[2.609, 7.785, 8.091], [8.778, 3.723, 9.098], [5.663, 5.964, 8.308], [4.306, 8.141, 6.142], [8.296, 1.01, 5.979], [5.767, 10.436, 12.344], [9.95, 10.157, 12.274], [8.242, 5.737, 7.303], [5.286, 4.387, 8.241], [1.237, 7.699, 11.912], [10.488, 8.053, 6.256], [6.395, 3.799, 7.232], [0.545, 3.615, 12.455], [2.153, 3.563, 5.522], [5.033, 3.943, 9.794], [1.441, 10.026, 8.889], [1.022, 4.783, 11.499], [8.825, 5.439, 5.816], [1.313, 8.392, 8.823], [3.838, 4.085, 7.579], [4.728, 0.833, 10.094], [4.479, 3.872, 12.469], [0.274, 1.742, 5.812], [8.73, 5.248, 17.286], [7.659, 1.692, 11.602], [6.728, 1.001, 6.309], [0.624, 3.317, 6.057], [4.26, 7.529, 11.886], [7.938, 6.369, 9.578], [10.096, 10.43, 10.652], [6.477, 1.127, 7.937], [5.804, 0.194, 9.068], [0.702, 6.194, 12.188], [6.984, 10.106, 10.032], [3.076, 10.732, 12.07], [6.797, 8.0, 7.326], [10.397, 3.48, 9.029], [1.538, 8.068, 5.738], [9.853, 0.628, 8.007], [2.889, 5.972, 6.067], [6.051, 10.086, 5.885], [1.624, 4.339, 15.852], [0.552, 2.142, 9.665], [4.785, 4.361, 5.162], [4.453, 8.779, 10.872], [2.498, 4.442, 10.885], [4.41, 10.336, 11.358], [0.252, 0.549, 9.343], [9.567, 6.902, 5.518], [0.066, 4.828, 10.07], [7.238, 0.173, 11.57], [8.651, 5.012, 10.156], [9.976, 4.324, 5.487], [4.895, 9.647, 8.207], [7.15, 6.618, 8.12], [6.222, 2.207, 5.325], [4.438, 6.163, 11.039], [2.742, 7.685, 12.473], [7.487, 4.775, 5.053], [0.604, 3.731, 7.611], [3.409, 4.463, 6.045], [5.507, 8.925, 6.888], [6.265, 3.812, 5.612], [4.169, 4.563, 11.06], [0.301, 8.8, 12.608], [0.049, 7.833, 7.908], [10.4, 0.921, 13.141], [2.859, 7.511, 6.507], [1.19, 7.826, 10.302], [9.984, 9.557, 5.907], [8.342, 9.773, 12.385], [9.77, 0.587, 6.4], [8.821, 4.164, 20.915], [1.828, 9.415, 20.922], [7.071, 10.829, 21.4], [3.571, 1.769, 22.929], [3.463, 2.806, 18.684], [3.625, 1.45, 16.876], [1.857, 3.886, 18.906], [5.323, 2.916, 22.503], [3.584, 1.103, 15.016], [9.008, 2.64, 16.994], [3.577, 9.46, 22.88], [0.012, 1.351, 17.518], [8.333, 4.724, 11.646], [1.824, 6.694, 21.112], [7.074, 7.02, 22.924], [9.15, 7.696, 17.805], [7.073, 5.579, 21.399], [1.824, 4.166, 20.918], [3.518, 5.325, 19.308], [5.326, 4.162, 20.916], [3.572, 10.828, 21.403], [3.961, 7.372, 15.825], [8.823, 9.413, 20.918], [7.221, 6.62, 17.434], [0.075, 7.02, 22.926], [5.322, 1.442, 21.114], [7.074, 1.77, 22.925], [1.5, 7.719, 17.8], [0.03, 6.312, 17.366], [2.099, 5.165, 17.246], [8.822, 2.917, 22.5], [3.574, 4.211, 22.874], [3.554, 10.701, 19.322], [1.825, 8.164, 22.504], [1.824, 1.443, 21.114], [0.073, 1.771, 22.927], [3.575, 7.018, 22.925], [5.305, 5.612, 17.384], [7.099, 3.803, 14.997], [3.825, 8.295, 18.723], [0.073, 10.83, 21.403], [3.574, 5.579, 21.398], [8.639, 9.448, 18.705], [1.426, 2.843, 16.575], [5.246, 4.018, 18.676], [3.484, 6.755, 17.545], [7.08, 5.332, 19.279], [7.091, 10.666, 19.319], [7.062, 0.905, 15.078], [5.324, 8.166, 22.5], [1.823, 2.916, 22.502], [0.072, 9.461, 22.878], [5.344, 9.695, 18.834], [6.963, 2.908, 18.52], [6.77, 8.341, 18.369], [8.823, 1.44, 21.112], [1.998, 9.452, 18.785], [5.322, 9.414, 20.915], [7.026, 2.365, 16.3], [0.115, 2.712, 19.02], [5.324, 6.691, 21.11], [0.144, 5.343, 19.139], [7.071, 9.462, 22.875], [1.837, 10.818, 17.309], [7.073, 4.213, 22.876], [5.049, 10.55, 17.069], [0.07, 4.212, 22.873], [0.073, 5.58, 21.4], [8.824, 8.166, 22.503], [8.824, 6.692, 21.112], [0.089, 10.371, 19.225], [8.717, 3.869, 18.736], [0.305, 5.234, 15.617], [2.508, 2.192, 13.182], [8.722, 2.927, 13.238], [9.082, 10.515, 17.172], [5.188, 5.402, 14.58], [6.814, 7.191, 15.647], [5.684, 9.368, 14.83], [5.238, 7.503, 13.153], [2.79, 4.277, 14.787], [5.076, 2.945, 16.795]]}, "run_times": ["melt and quench of 2 cells with the learned potential PET-MAD, 64 runs (154 atoms): 1,925 to 4,629 s each on 4 vCPUs (AMD EPYC, Intel Xeon).", "r²SCAN relaxation, 128 runs (154 atoms): 229 to 1,231 s each on 16 vCPUs (AMD EPYC, Intel Xeon).", "HSE06 single point, 4 runs (154 atoms): 626 to 1,275 s each on 16 vCPUs (AMD EPYC)."]}